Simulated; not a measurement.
{"series": "Core levels of the products of the adsorption of F2 on Si(100)", "what_changes": "how the surface is ended", "about": "These values are gathered from the members' own records, and the series may have further members that aren't given here. A pair of members is compared in the methods that have both. The methods disagree on it if two put it in opposite orders, each by more than any stated margin, and it's otherwise too close to tell if one is within that margin. Signs are counted likewise. A percentage is null where the mean size is within the margin. Agreement between methods doesn't show that they're right.", "quantities": [{"quantity": "F 1s binding energy from the clean face's vacuum level, in eV", "methods_and_checks": ["Plane-wave PAW DFT in VASP 6.6.1, as the difference of total energies with and without a core hole, corrected on a surface for the hole's periodic images. Each functional takes the same structure, which r²SCAN+rVV10 in our DFT code relaxed, mostly from a learned potential's proposal. Each element's binding energies are tied to one measured line, so the functionals' agreement on their size shows little, and it's their changes between members that test them. The runs have a frozen core, and on our test molecules r²SCAN's 2p shifts of Al, Si, P and S were on average 6 to 7% larger than all-electron PySCF's, by up to 0.6 eV, and some metals' were off by as large a share or more. A small shift whose initial- and final-state parts nearly cancel can be off by a larger one. A member with unlike atoms of an element gives the sort that its note names. Unless the quantity names an element, that atom can be of another element from one member to the next, as the one that binds comes first. Outside metals each face has its own zero, its vacuum level, so a change of binding energy between faces includes that of their potentials, and spectra wouldn't show it as it stands. Members can differ in their site and coverage, and their own records have the known errors."], "members": [{"member": "bare Si(100), with buckled dimers (p(2×2))", "note": "1s of F, bonded to Si of the surface", "r²SCAN": 690.42, "HSE06": 690.29, "PBEsol": 690.35}, {"member": "Si(100)-(2×1), with one Cl on each dimer atom", "note": "1s of F, bonded to Si of the surface; the mean of 1 at 691.08 and 1 at 691.81 in r²SCAN", "r²SCAN": 691.44, "HSE06": 691.37, "PBEsol": 691.32}, {"member": "Si(100)-(2×1), with one F on each dimer atom", "note": "1s of F, bonded to Si of the surface", "r²SCAN": 692.1, "HSE06": 692.07, "PBEsol": 691.99}, {"member": "Si(100)-(2×1), with one H on each dimer atom", "note": "1s of F, bonded to Si of the surface", "r²SCAN": 690.72, "HSE06": 690.61, "PBEsol": 690.63}, {"member": "Si(100)-(2×1), with one NH₂ and one H on each dimer, and every NH₂ on the same side of the row", "note": "1s of F, bonded to Si of the surface", "r²SCAN": 689.92, "HSE06": 689.84, "PBEsol": 689.84}, {"member": "Si(100)-(2×1), with one OH and one H on each dimer, and every OH on the same side of the row", "note": "1s of F, bonded to Si of the surface", "r²SCAN": 690.06, "HSE06": 689.99, "PBEsol": 690.0}], "agreement": {"margin": 0.1, "all methods": {"on_each_member's_sign": {"agree": 6, "disagree": 0}, "on_each_pair's_order": {"agree": 15, "disagree": 0}}, "HSE06 against r²SCAN": {"on_each_member's_sign": {"agree": 6, "disagree": 0}, "on_each_pair's_order": {"agree": 15, "disagree": 0}, "mean_difference": -0.0817, "mean_absolute_difference_as_percent_of_the_mean_size": 0.0, "mean_absolute_difference_in_changes_between_members_as_percent_of_their_mean_size": 4.1}, "PBEsol against r²SCAN": {"on_each_member's_sign": {"agree": 6, "disagree": 0}, "on_each_pair's_order": {"agree": 15, "disagree": 0}, "mean_difference": -0.0883, "mean_absolute_difference_as_percent_of_the_mean_size": 0.0, "mean_absolute_difference_in_changes_between_members_as_percent_of_their_mean_size": 2.8}}}, {"quantity": "shift from free F2's F bonded to F, in eV", "methods_and_checks": ["Plane-wave PAW DFT in VASP 6.6.1, as the difference of total energies with and without a core hole, corrected on a surface for the hole's periodic images. Each functional takes the same structure, which r²SCAN+rVV10 in our DFT code relaxed, mostly from a learned potential's proposal. Each element's binding energies are tied to one measured line, so the functionals' agreement on their size shows little, and it's their changes between members that test them. The runs have a frozen core, and on our test molecules r²SCAN's 2p shifts of Al, Si, P and S were on average 6 to 7% larger than all-electron PySCF's, by up to 0.6 eV, and some metals' were off by as large a share or more. A small shift whose initial- and final-state parts nearly cancel can be off by a larger one. A member with unlike atoms of an element gives the sort that its note names. Unless the quantity names an element, that atom can be of another element from one member to the next, as the one that binds comes first. Outside metals each face has its own zero, its vacuum level, so a change of binding energy between faces includes that of their potentials, and spectra wouldn't show it as it stands. Members can differ in their site and coverage, and their own records have the known errors."], "members": [{"member": "bare Si(100), with buckled dimers (p(2×2))", "note": "1s of F, bonded to Si of the surface; counted from free F2's F bonded to F", "r²SCAN": -6.33, "HSE06": -6.44, "PBEsol": -6.49}, {"member": "Si(100)-(2×1), with one Cl on each dimer atom", "note": "1s of F, bonded to Si of the surface; the mean of 1 at -5.67 and 1 at -4.94 in r²SCAN; counted from free F2's F bonded to F", "r²SCAN": -5.3, "HSE06": -5.36, "PBEsol": -5.52}, {"member": "Si(100)-(2×1), with one F on each dimer atom", "note": "1s of F, bonded to Si of the surface; counted from free F2's F bonded to F", "r²SCAN": -4.64, "HSE06": -4.66, "PBEsol": -4.85}, {"member": "Si(100)-(2×1), with one H on each dimer atom", "note": "1s of F, bonded to Si of the surface; counted from free F2's F bonded to F", "r²SCAN": -6.03, "HSE06": -6.12, "PBEsol": -6.22}, {"member": "Si(100)-(2×1), with one NH₂ and one H on each dimer, and every NH₂ on the same side of the row", "note": "1s of F, bonded to Si of the surface; counted from free F2's F bonded to F", "r²SCAN": -6.83, "HSE06": -6.89, "PBEsol": -7.0}, {"member": "Si(100)-(2×1), with one OH and one H on each dimer, and every OH on the same side of the row", "note": "1s of F, bonded to Si of the surface; counted from free F2's F bonded to F", "r²SCAN": -6.69, "HSE06": -6.74, "PBEsol": -6.84}], "agreement": {"margin": 0.1, "all methods": {"on_each_member's_sign": {"agree": 6, "disagree": 0}, "on_each_pair's_order": {"agree": 15, "disagree": 0}}, "HSE06 against r²SCAN": {"on_each_member's_sign": {"agree": 6, "disagree": 0}, "on_each_pair's_order": {"agree": 15, "disagree": 0}, "mean_difference": -0.065, "mean_absolute_difference_as_percent_of_the_mean_size": 1.1, "mean_absolute_difference_in_changes_between_members_as_percent_of_their_mean_size": 3.7}, "PBEsol against r²SCAN": {"on_each_member's_sign": {"agree": 6, "disagree": 0}, "on_each_pair's_order": {"agree": 15, "disagree": 0}, "mean_difference": -0.183, "mean_absolute_difference_as_percent_of_the_mean_size": 3.1, "mean_absolute_difference_in_changes_between_members_as_percent_of_their_mean_size": 3.4}}}, {"quantity": "shift from the substrate's own line, of a surface atom that the species has changed, in eV", "methods_and_checks": ["Plane-wave PAW DFT in VASP 6.6.1, as the difference of total energies with and without a core hole, corrected on a surface for the hole's periodic images. Each functional takes the same structure, which r²SCAN+rVV10 in our DFT code relaxed, mostly from a learned potential's proposal. Each element's binding energies are tied to one measured line, so the functionals' agreement on their size shows little, and it's their changes between members that test them. The runs have a frozen core, and on our test molecules r²SCAN's 2p shifts of Al, Si, P and S were on average 6 to 7% larger than all-electron PySCF's, by up to 0.6 eV, and some metals' were off by as large a share or more. A small shift whose initial- and final-state parts nearly cancel can be off by a larger one. A member with unlike atoms of an element gives the sort that its note names. Unless the quantity names an element, that atom can be of another element from one member to the next, as the one that binds comes first. Outside metals each face has its own zero, its vacuum level, so a change of binding energy between faces includes that of their potentials, and spectra wouldn't show it as it stands. Members can differ in their site and coverage, and their own records have the known errors."], "members": [{"member": "bare Si(100), with buckled dimers (p(2×2))", "note": "2p3/2 of surface Si bonded to 3 Si, and to F of the species", "r²SCAN": 1.01, "HSE06": 1.02, "PBEsol": 0.91}, {"member": "Si(100)-(2×1), with one Cl on each dimer atom", "note": "2p3/2 of surface Si bonded to Cl and 2 Si, and to F of the species", "r²SCAN": 1.97, "HSE06": 1.96, "PBEsol": 1.75}, {"member": "Si(100)-(2×1), with one F on each dimer atom", "note": "2p3/2 of surface Si bonded to F and 2 Si, and to F of the species", "r²SCAN": 2.21, "HSE06": 2.19, "PBEsol": 1.98}, {"member": "Si(100)-(2×1), with one H on each dimer atom", "note": "2p3/2 of surface Si bonded to 2 Si, and to 2 F of the species", "r²SCAN": 2.33, "HSE06": 2.33, "PBEsol": 2.08}, {"member": "Si(100)-(2×1), with one NH₂ and one H on each dimer, and every NH₂ on the same side of the row", "note": "2p3/2 of surface Si bonded to H and 2 Si, and to F of the species", "r²SCAN": 1.45, "HSE06": 1.44, "PBEsol": 1.27}, {"member": "Si(100)-(2×1), with one OH and one H on each dimer, and every OH on the same side of the row", "note": "2p3/2 of surface Si bonded to H and 2 Si, and to F of the species", "r²SCAN": 1.33, "HSE06": 1.32, "PBEsol": 1.16}], "agreement": {"margin": 0.1, "all methods": {"on_each_member's_sign": {"agree": 6, "disagree": 0}, "on_each_pair's_order": {"agree": 14, "disagree": 0, "too_close_to_tell": 1}}, "HSE06 against r²SCAN": {"on_each_member's_sign": {"agree": 6, "disagree": 0}, "on_each_pair's_order": {"agree": 15, "disagree": 0}, "mean_difference": -0.00667, "mean_absolute_difference_as_percent_of_the_mean_size": 0.6, "mean_absolute_difference_in_changes_between_members_as_percent_of_their_mean_size": 1.8}, "PBEsol against r²SCAN": {"on_each_member's_sign": {"agree": 6, "disagree": 0}, "on_each_pair's_order": {"agree": 14, "disagree": 0, "too_close_to_tell": 1}, "mean_difference": -0.192, "mean_absolute_difference_as_percent_of_the_mean_size": 11.2, "mean_absolute_difference_in_changes_between_members_as_percent_of_their_mean_size": 9.9}}}]}